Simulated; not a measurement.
{"formula": "NiCr5O9", "space_group": "P-3", "property": "Bader charges", "method": {"name": "r²SCAN+U (U = 2.4 eV on Ni and 1 eV on Cr), with Bader's analysis of the density", "program": "our DFT code", "known_error": "In our tests on over 100 crystals, our DFT code's and VASP's mean charges of an element differed by 0.01 e in the median, and by about 0.3 e at most, in perchlorates, where our DFT code's match a calculation with all the electrons."}, "notes": ["Sites are numbered by element in the order of the structure's list, and are given only where an element's atoms differ by 0.05 e or more.", "A Bader charge is not an oxidation state: in a salt it's usually smaller, and in an alloy it also counts how the atoms share the space.", "Our own script averages the atoms' charges, and gives any maximum of the density on a bond between two like atoms of a non-metal or metalloid to those atoms.", "The remaining notes are on the crystal's structure and ground state.", "A non-collinear magnetic order, of which none was calculated, may be lower.", "In our tests on oxides, the gap in r²SCAN with a U missed measured ones by 0.5 eV on average, and was about as often too wide as too narrow.", "r²SCAN+U can choose the wrong magnetic order, or give one to a crystal that really has none."], "values": {"mean_charges_e": {"Ni": 1.37, "Cr": 1.9, "O": -1.21}, "charges_of_unlike_sites_e": {"Cr1": 2.03, "Cr2": 1.87, "Cr3": 1.87, "Cr4": 1.87, "Cr5": 1.88, "O1": -1.23, "O2": -1.15, "O3": -1.24}, "mean_basin_volumes_Å3": {"Ni": 8.6, "Cr": 7.5, "O": 11.0}}, "structure": {"cell": {"a": 4.961, "c": 13.616}, "sites": [["Ni", "2d", "1/3", "2/3", 0.0208], ["Cr", "2c", 0, 0, 0.1489], ["Cr", "2c", 0, 0, 0.3472], ["Cr", "2d", "1/3", "2/3", 0.3185], ["Cr", "2d", "1/3", "2/3", 0.5141], ["Cr", "2d", "1/3", "2/3", 0.822], ["O", "6g", 0.0007, 0.3039, 0.7502], ["O", "6g", 0.0305, 0.6835, 0.9123], ["O", "6g", 0.0274, 0.3612, 0.4164]], "relaxed_in": "r²SCAN+U (U = 2.4 eV on Ni and 1 eV on Cr)", "starting_structure": "a calculated one from the Open Quantum Materials Database"}, "ground_state": {"method": "r²SCAN+U", "program": "our DFT code", "energy_above_hull_meV_per_atom": 20, "magnetic_order": "antiferromagnetic"}, "run_times": {"this_property": ["Our DFT code, r²SCAN+U single point with Bader charges (30 atoms, 144 k-points, spin-polarised): 81 s on 16 vCPUs (AMD EPYC)."]}}